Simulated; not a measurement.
{"formula": "Hg2Co2O2(SO4)2·H2O", "space_group": "Pbcm", "property": "Bader charges", "method": {"name": "r²SCAN+U (U = 2.3 eV on Co), with Bader's analysis of the density", "program": "our DFT code", "known_error": "In our tests on over 100 crystals, our DFT code's and VASP's mean charges of an element differed by 0.01 e in the median, and by about 0.3 e at most, in perchlorates, where our DFT code's match a calculation with all the electrons."}, "notes": ["Sites are numbered by element in the order of the structure's list, and are given only where an element's atoms differ by 0.05 e or more.", "A Bader charge is not an oxidation state: in a salt it's usually smaller, and in an alloy it also counts how the atoms share the space.", "Our own script averages the atoms' charges, and gives any maximum of the density on a bond between two like atoms of a non-metal or metalloid to those atoms.", "The values leave out spin–orbit coupling.", "The remaining notes are on the crystal's structure and ground state.", "In our tests on oxides, the gap in r²SCAN with a U missed measured ones by 0.5 eV on average, and was about as often too wide as too narrow.", "r²SCAN+U can choose the wrong magnetic order, or give one to a crystal that really has none."], "structure": {"cell": {"a": 6.106, "b": 11.285, "c": 13.042}, "sites": [["Hg", "4d", 0.0267, 0.1726, 0.25], ["Hg", "4d", 0.2959, 0.9221, 0.25], ["Co", "8e", 0.4775, 0.6694, 0.1257], ["H", "8e", 0.1922, 0.6914, 0.5296], ["S", "8e", 0.2325, 0.0884, 0.578], ["O", "4c", 0.7046, 0.25, 0], ["O", "4d", 0.2827, 0.7378, 0.25], ["O", "4d", 0.3357, 0.1034, 0.25], ["O", "8e", 0.0077, 0.13, 0.5964], ["O", "8e", 0.253, 0.5336, 0.1192], ["O", "8e", 0.2871, 0.0914, 0.0323], ["O", "8e", 0.3871, 0.1649, 0.6364]], "relaxed_in": "r²SCAN+U (U = 2.3 eV on Co)", "starting_structure": "a measured one from the Crystallography Open Database"}, "values": {"mean_charges_e": {"Hg": 1.09, "Co": 1.49, "H": 0.66, "S": 4.1, "O": -1.33}, "charges_of_unlike_sites_e": {"O1": -1.27, "O2": -1.02, "O3": -1.02, "O4": -1.42, "O5": -1.42, "O6": -1.42, "O7": -1.42}, "mean_basin_volumes_Å3": {"Hg": 21.2, "Co": 9.3, "H": 1.5, "S": 3.5, "O": 14.0}}, "ground_state": {"method": "r²SCAN+U", "program": "our DFT code", "energy_above_hull_meV_per_atom": 0, "magnetic_order": "antiferromagnetic"}, "run_times": {"this_property": ["Our DFT code, r²SCAN+U single point with Bader charges (152 atoms, 36 k-points, spin-polarised): 19 min on 32 vCPUs (Intel Xeon)."]}}